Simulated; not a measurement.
{"title": "A matched pair for the selective deposition of Mo: MoO₂Cl₂, with SiMe₃(NMe₂) as the inhibitor, on Mo(110) and on TiO₂", "precursor": "MoO₂Cl₂ [dichlorodioxomolybdenum]", "inhibitor": "SiMe₃(NMe₂) [(dimethylamino)trimethylsilane]", "co-reactant": "H₂ [hydrogen]", "series": ["Selective deposition: MoO₂Cl₂ [dichlorodioxomolybdenum], after each inhibitor, on two surfaces. The first is bare Mo(110), and the second is amorphous TiO₂ with 4.1 OH per nm²", "Selective deposition: MoO₂Cl₂ [dichlorodioxomolybdenum], after SiMe₃(NMe₂) [(dimethylamino)trimethylsilane], on two surfaces. The first is bare Mo(110), and the second is each member in turn"], "method": "Plane-wave PAW DFT, on periodic slabs. Learned potentials quenched any glass and proposed the poses and paths, and r²SCAN+rVV10 refined the lowest, so it gives the structures, bond lengths and charges. The other functionals' energies are single points on those structures, with hybrids only where the slab has a gap. A lower pose or path may exist, and only a few sorts of first reaction were searched. On a layer those were up to three sorts at what is left of the surface, and one attack on the inhibitor.", "known_errors": "Such calculations failed our test of whether they predict a measured selectivity. A kinetic rule, which we fixed beforehand, turned their energies into a call of growth on one surface, on the other, or with no selectivity. It was right for 22 of 50 published cases (44%), where always saying “no selectivity” is right for 25. Of the 25 selective cases it got 6 and had 3 backwards, and it called 9 of the other 25 selective. Where all the functionals agreed it was right for 19 of 38. On 24 further cases it got 11, as does that same guess. This tests the slabs, the energies and that rule together, and says nothing of any one energy's accuracy. The simpler comparisons of rates that are given here weren't tested themselves, and neither they nor the methods' agreement should be read as a forecast of whether or where a film grows. Each surface is one small, ideal patch, which is taken to stay as it is. A rate is that of the most reactive site that was found, however scarce, so a face with few such sites can seem as reactive as one with many. Steps, grain boundaries, dirt, later reactions, the precursor's decomposition in the gas and the growth of nuclei are left out, so a ratio of first steps' rates isn't a film's selectivity. This method's transition states missed our check against measurements: r²SCAN+rVV10 put 18 of 19, mostly of small molecules on silicon and metals, lower against the gas than experiments do, and was off by 0.38 eV on average (76% of their mean size, or 3.7 decades in a rate at 250 °C), and rev-vdW-DF2 by 0.30 eV (59%). A second check judged r²SCAN+rVV10's mean errors by pass marks that we fixed beforehand. Its measurements are mostly of small molecules, and its desorptions mostly of weakly bound ones, near 200 K. The 55 free-energy barriers to desorption from metals were 22% off, mostly too high, which passes, but is no better than guessing one value for all (rev-vdW-DF2 was 30% off, mostly too low, and misses). Without Au and Ag r²SCAN+rVV10's error is 32%, which would miss. The 31 on bare oxides and graphite were 18% off, which passes (rev-vdW-DF2 was 29% off, and misses). The 20 prefactors of desorption were 1.5 decades off, mostly too high, which only just passes, but is no better than guessing one value for all. The 16 free-energy barriers to a first reaction on metals were 26% off, mostly too low, which misses (rev-vdW-DF2 was 26% off, mostly too low, and misses). The 14 free-energy barriers to a layer's decomposition on metals were 51% off, mostly too high, which misses, and is no better than guessing one value for all (rev-vdW-DF2 was 50% off, and misses). The worst was four times too high, in a perfect layer that left its fragments no free site, and 3 more layers gave no value. The 10 chances that a precursor reacts at a collision were 4.2 decades off, too high in 8, which misses, and is no better than guessing one value for all (rev-vdW-DF2 was 4.0 decades off, too high in 8, and misses). About half of those references are our estimates from the dose that saturates a face, whereas the calculation is for its best site. The 12 chances that H₂ or CH₄ reacts at a collision with a metal were 1.6 decades off, too high in 12, which passes (rev-vdW-DF2 was 1.0 decades off, too high in 10, and passes). The 43 full layers' densities were 27% off, which misses. On metals the outcome was right for 42 of 43 molecules that react on heating, and 18 of 27 that leave whole, which misses. Another 5 of its slowest cases hadn't ended. No rate was checked for a precursor of Mo, Ru or Hf, on a native oxide, or for any precursor on a layer.", "definitions": "Energies are electronic ones, in eV, with no zero-point term. A binding energy, a top and a reaction energy count from the surface and the molecule apart, and are negative where they lie lower. A reaction's top is its highest saddle, or what stands in for one, and its products may lie higher still. Its barrier is that top above the whole molecule's bound state, as it's given. No barrier was searched between that state and the gas or a path's start, so the desorption barrier is taken as the binding's size. A reaction's values are those of the site where its path was followed, and its product may lie lower at another. A table of the fastest reaction's rates takes each method's own fastest at each temperature. But on a layer each reaction's way in from the gas was followed too, and gives the top where it's the harder step. A layer's loss counts from the intact layer, with any co-reactant apart. It's that of one of the better-held molecules, so a weaker one may go sooner, and the last ones later. A method that has no value for it is given r²SCAN+rVV10's in the fates. Those and the uptakes are a freshly dosed layer's, before any co-reactant. A star marks what is bound to the surface, and ·H a molecule or ligand that has taken up a hydrogen.", "rates": {"about": "Rates are by transition-state theory, from each named method's energies on r²SCAN+rVV10's structures, with a value for each temperature. The spread is the range of the methods' logarithms. rev-vdW-DF2 and optB88-vdW are close kin, so their agreement shows little. Gases are ideal, with their translation, rigid rotation, symmetry number and spin. Calculated vibrations are r²SCAN+rVV10's harmonic ones, of the whole molecule and of the surface's light atoms that it engages. A small imaginary one counts as real, and any under 50 cm⁻¹ is raised to that. Vibrations from the clean face are r²SCAN+rVV10's harmonic ones for the same sort of state without the inhibitor, so they leave out any entropy that crowding takes. Estimated vibrations come from a rule of ours, which turns a gas's rigid motions into soft vibrations and is fitted to calculated ones, so their prefactors are only typical ones. On 919 calculated states, most of them outside that fit, it misses the free energy's thermal part by 12% on average (about 13-fold in a rate at 280 °C), and by far more with bulky ligands, so it's shifted to match a like calculated state where there is one. Every site is taken to cover 0.2 nm², to match the calculated one, to ignore its neighbours and to trap each molecule that strikes it while it's empty. Desorption follows from that by detailed balance. “At once” marks a constant over kT/h, about 10¹³ s⁻¹, where this theory fails and no spread is given. A reaction's rate is how fast an unreacted site is converted for good, if that were its only reaction. A product can fall back until its by-product leaves, or until a further step uses it up, which is assumed to take a second. Only the time that a site spends unreacted is counted, so a rate can exceed that step's. A reaction with no barrier, whose product lies below the bound molecule, is taken straight from the gas, with no wait as that molecule, so its rate is an upper limit. A layer's group that leaves as a molecule counts as lost only once it's in the gas. An H atom that splits off an arriving molecule on a metal is assumed not to return. The rate includes the wait for a molecule, so it can't exceed the collisions, and methods that all reach that limit may still differ on the barrier. Tunnelling, other conformers and a weakly bound molecule's free gliding are left out, so the spread isn't the whole error. These are single steps on an ideal face, and not rates of growth.", "celsius": [250, 400, 550], "pressures_Pa": {"precursor": 10, "inhibitor": 100, "co-reactant": 100}}, "surfaces": {"Mo(110)": {"is": "bare Mo(110)", "work_function_eV": {"r²SCAN+rVV10": 4.74}}, "TiO₂": {"is": "amorphous TiO₂ with 4.1 OH per nm²", "note": "This is one patch of 1.5 nm² of one glass, whose sites differ from each other and from other patches'. It has a hollow about 5 Å deep. In r²SCAN+rVV10 its three water molecules gain 1.35, 1.05 and 0.44 eV in turn, so the last is too weakly bound to stay even in moist air, and the second would probably desorb in a hot, dry reactor.", "slab's_band_edges_from_the_vacuum_eV": {"r²SCAN+rVV10": {"highest_filled": -7.82, "lowest_empty": -4.6}, "HSE06-D3(BJ)": {"highest_filled": -8.55, "lowest_empty": -4.15}}}}, "precursor_on_the_clean_surfaces": {"Mo(110)": {"cell": "1.12 nm², 64 atoms before the gas, 3×3 k-points and 540 eV", "doubts": ["Some of these results are doubtful; see the notes after them."], "whole_molecule": {"held_by": "4 bonds between its Mo and the face's Mo, 4 bonds between its O and the face's Mo and 5 bonds between its Cl and the face's Mo", "shortest_distances_Å": {"its Mo to the face's Mo": 2.39, "its O to the face's Mo": 1.91, "its Cl to the face's Mo": 2.51}, "its_most_stretched_bond": "Mo–Cl, by 27%", "bader_charge_of_the_bound_molecule_e": -2.42, "binding_energy_eV": {"r²SCAN+rVV10": -5.06, "rev-vdW-DF2": -4.54, "optB88-vdW": -4.52, "spread": "0.54 eV (11%)"}, "vibrations": "calculated", "desorption": {"log10_prefactor_per_second_at_400_C": 17.6, "log10_rate_constant_per_second": {"r²SCAN+rVV10": [-30.1, -19.5, -12.7], "rev-vdW-DF2": [-25.1, -15.5, -9.5], "optB88-vdW": [-24.9, -15.4, -9.4], "spread": [5.2, 4.1, 3.3]}}}, "fastest_reaction_by_r²SCAN+rVV10_at_400_C": {"equation": "MoO₂Cl₂ → MoO₂Cl* + Cl*", "doubts": ["Some of these results are doubtful; see the notes after them."], "sort": "scission of its Mo–Cl bond", "bader_charge_of_the_gas's_atoms_at_its_end_e": -2.71, "reaction_energy_eV": {"r²SCAN+rVV10": -5.98, "rev-vdW-DF2": -5.35, "optB88-vdW": -5.3, "spread": "0.68 eV (11%)"}, "vibrations": "calculated", "notes_on_the_results": {"doubts": ["No barrier was found on the path to its product, so its rate is an upper limit.", "Its reaction energy is that of a lower form of the product, to which no way was calculated."]}}, "log10_rate_of_the_fastest_reaction_per_site_per_second": {"r²SCAN+rVV10": [4.2, 4.2, 4.1], "rev-vdW-DF2": [4.2, 4.2, 4.1], "optB88-vdW": [4.2, 4.2, 4.1], "spread": [0.0, 0.0, 0.0]}, "other_reactions": [{"equation": "MoO₂Cl₂ → MoOCl* + O* + Cl*, in which further bonds part too", "doubts": ["Some of these results are doubtful; see the notes after them."], "r²SCAN+rVV10": {"reaction_energy_eV": -6.15}, "notes_on_the_results": {"doubts": ["Another proposed path, which might be lower, came to nothing in DFT.", "One of its bonds parts where no saddle was located, so its saddle is that of another stage.", "Bonds other than its own changed too, and the energies include that."]}}], "notes_on_the_results": {"doubts": ["The bound molecule has a bond far longer than in the gas (Mo–Cl, by 27%), so it's only loosely called whole.", "The single point of the bound molecule has a force of 0.18 eV/Å, where the run that made its structure had 0.02. That run had no spin, and the single point has moments."]}}, "TiO₂": {"cell": "1.46 nm², 117 atoms before the gas, 1×1 k-points and 540 eV", "doubts": ["Some of these results are doubtful; see the notes after them."], "whole_molecule": {"held_by": "1 bond between its O and the face's Ti and 1 bond between its Mo and the face's O", "shortest_distances_Å": {"its O to the face's Ti": 2.08, "its Mo to the face's O": 2.14}, "its_most_stretched_bond": "Mo–Cl, by 5%", "bader_charge_of_the_bound_molecule_e": -0.06, "binding_energy_eV": {"r²SCAN+rVV10": -1.39, "rev-vdW-DF2": -1.07, "optB88-vdW": -1.27, "HSE06-D3(BJ)": -1.42, "ωB97M-V": -1.32, "spread": "0.35 eV (25%)"}, "vibrations": "calculated", "desorption": {"log10_prefactor_per_second_at_400_C": 18.2, "log10_rate_constant_per_second": {"r²SCAN+rVV10": [6.3, 9.0, 10.6], "rev-vdW-DF2": [9.3, 11.3, 12.6], "optB88-vdW": [7.5, 9.9, 11.4], "HSE06-D3(BJ)": [5.9, 8.7, 10.4], "ωB97M-V": [7.0, 9.5, 11.1], "spread": [3.4, 2.6, 2.2]}}}, "fastest_reaction_by_r²SCAN+rVV10_at_400_C": {"equation": "O–H* + MoO₂Cl₂ → O–MoO₂Cl* + HCl", "doubts": ["Some of these results are doubtful; see the notes after them."], "sort": "exchange of its Cl with the face's O–H", "lengths_at_its_top_Å": {"O–H, parting": 1.35, "H–Cl, forming": 1.45, "Mo–O, forming": 2.04}, "barrier_eV": {"r²SCAN+rVV10": 0.52, "rev-vdW-DF2": 0.46, "optB88-vdW": 0.49, "HSE06-D3(BJ)": 0.36, "ωB97M-V": 0.54, "spread": "0.18 eV (35%)"}, "reaction_energy_with_the_by_product_in_the_gas_eV": {"r²SCAN+rVV10": -0.6, "rev-vdW-DF2": -0.46, "optB88-vdW": -0.55, "HSE06-D3(BJ)": -0.85, "ωB97M-V": -0.67, "spread": "0.39 eV (65%)"}, "desorption_barrier_of_the_by_product_eV": {"r²SCAN+rVV10": 0.47, "rev-vdW-DF2": 0.38, "optB88-vdW": 0.49, "HSE06-D3(BJ)": 0.45, "ωB97M-V": 0.45, "spread": "0.11 eV (23%)"}, "vibrations": "calculated", "log10_prefactor_per_second_at_400_C": 13.6, "notes_on_the_results": {"doubts": ["One of its bonds parts where no saddle was located, so its saddle is that of another stage."]}}, "log10_rate_of_the_fastest_reaction_per_site_per_second": {"r²SCAN+rVV10": [4.2, 4.1, 4.0], "rev-vdW-DF2": [4.2, 3.7, 3.1], "optB88-vdW": [4.2, 4.1, 3.8], "HSE06-D3(BJ)": [4.2, 4.2, 4.1], "ωB97M-V": [4.2, 4.1, 3.8], "spread": [0.0, 0.5, 1.0]}, "other_reactions": [{"equation": "MoO₂Cl₂ → MoO₂Cl* + Cl*", "r²SCAN+rVV10": {"reaction_energy_eV": -1.14}, "notes_on_the_results": {"doubts": ["At 400 °C its product mostly falls back."]}}, {"equation": "O–H* + MoO₂Cl₂ → O–MoOCl₂(OH)*", "r²SCAN+rVV10": {"reaction_energy_eV": -1.22}, "notes_on_the_results": {"doubts": ["At 400 °C its product mostly falls back.", "A path with a saddle 0.38 eV lower was passed over, for its poorer product or its other stages."]}}], "notes_on_the_results": {"doubts": ["D3's coefficients for Mo switch near these structures, by a step of about 0.09 eV for each such atom, so HSE06-D3(BJ)'s values are less sure."]}}}, "inhibitor_on_the_clean_surfaces": {"Mo(110)": {"cell": "1.12 nm², 64 atoms before the gas, 3×3 k-points and 510 eV", "whole_molecule": {"held_by": "1 bond between its N and the face's Mo", "shortest_distances_Å": {"its N to the face's Mo": 2.45}, "its_most_stretched_bond": "Si–N, by 5%", "bader_charge_of_the_bound_molecule_e": -0.12, "binding_energy_eV": {"r²SCAN+rVV10": -1.33, "rev-vdW-DF2": -1.1, "optB88-vdW": -1.15, "spread": "0.23 eV (17%)"}, "vibrations": "calculated", "desorption": {"log10_prefactor_per_second_at_400_C": 18.3, "log10_rate_constant_per_second": {"r²SCAN+rVV10": [6.1, 8.9, 10.6], "rev-vdW-DF2": [8.4, 10.6, 12.0], "optB88-vdW": [7.9, 10.3, 11.7], "spread": [2.3, 1.7, 1.4]}}}, "fastest_reaction_by_r²SCAN+rVV10_at_400_C": {"equation": "SiMe₃(NMe₂) → C₅H₁₄NSi* + H*, by C–H scission", "doubts": ["Some of these results are doubtful; see the notes after them."], "sort": "scission of one of its C–H bonds", "lengths_at_its_top_Å": {"C–H, parting": 1.43}, "bader_charge_of_the_gas's_atoms_at_its_end_e": -1.11, "barrier_eV": {"r²SCAN+rVV10": 0.41, "rev-vdW-DF2": 0.4, "optB88-vdW": 0.48, "spread": "0.08 eV (20%)"}, "top_eV": {"r²SCAN+rVV10": -0.92, "rev-vdW-DF2": -0.7, "optB88-vdW": -0.67, "spread": "0.25 eV (27%)"}, "reaction_energy_eV": {"r²SCAN+rVV10": -2.35, "rev-vdW-DF2": -2.03, "optB88-vdW": -1.97, "spread": "0.38 eV (16%)"}, "vibrations": "calculated", "log10_prefactor_per_second_at_400_C": 12.0, "notes_on_the_results": {"doubts": ["By r²SCAN+rVV10 at 400 °C its H could return within a second, so its rate holds only if that H is carried off.", "Its reaction energy is that of a lower form of the product, to which no way was calculated."]}}, "log10_rate_of_the_fastest_reaction_per_site_per_second": {"r²SCAN+rVV10": [5.3, 5.2, 4.7], "rev-vdW-DF2": [5.3, 4.4, 3.5], "optB88-vdW": [5.2, 4.2, 3.3], "spread": [0.1, 1.0, 1.4]}, "other_reactions": [{"equation": "SiMe₃(NMe₂) → SiC₄H₁₂N* + CH₃*", "doubts": ["Some of these results are doubtful; see the notes after them."], "r²SCAN+rVV10": {"top_eV": -0.85, "reaction_energy_eV": -2.36}, "notes_on_the_results": {"doubts": ["At 400 °C its product mostly falls back.", "Its reaction energy is that of a lower form of the product, to which no way was calculated."]}}, {"equation": "SiMe₃(NMe₂) → SiMe₃* + NMe₂*", "doubts": ["Some of these results are doubtful; see the notes after them."], "r²SCAN+rVV10": {"reaction_energy_eV": -2.42}, "notes_on_the_results": {"doubts": ["No path was found.", "On its path the molecule comes near its periodic image, so the values include that contact."]}}]}, "TiO₂": {"cell": "1.46 nm², 117 atoms before the gas, 1×1 k-points and 540 eV", "whole_molecule": {"held_by": "1 bond between its N and the face's Ti", "shortest_distances_Å": {"its N to the face's Ti": 2.36}, "its_most_stretched_bond": "Si–N, by 5%", "bader_charge_of_the_bound_molecule_e": 0.12, "binding_energy_eV": {"r²SCAN+rVV10": -1.22, "rev-vdW-DF2": -0.99, "optB88-vdW": -1.27, "HSE06-D3(BJ)": -1.28, "ωB97M-V": -1.29, "spread": "0.30 eV (25%)"}, "vibrations": "calculated", "desorption": {"log10_prefactor_per_second_at_400_C": 18.8, "log10_rate_constant_per_second": {"r²SCAN+rVV10": [8.7, 11.0, 12.4], "rev-vdW-DF2": [10.9, 12.7, "at once"], "optB88-vdW": [8.3, 10.7, 12.1], "HSE06-D3(BJ)": [8.2, 10.6, 12.0], "ωB97M-V": [8.1, 10.5, 12.0], "spread": [2.8, 2.2, null]}}}, "fastest_reaction_by_r²SCAN+rVV10_at_400_C": {"equation": "O–H* + SiMe₃(NMe₂) → O–SiMe₃* + HNMe₂", "sort": "exchange of its NMe₂ with the face's O–H", "lengths_at_its_top_Å": {"O–H, parting": 1.97, "H–N, forming": 1.02, "Si–O, forming": 2.14}, "barrier_eV": {"r²SCAN+rVV10": 0.41, "rev-vdW-DF2": 0.26, "optB88-vdW": 0.25, "HSE06-D3(BJ)": 0.36, "spread": "0.16 eV (39%)"}, "top_eV": {"r²SCAN+rVV10": -0.81, "rev-vdW-DF2": -0.74, "optB88-vdW": -1.01, "HSE06-D3(BJ)": -0.92, "spread": "0.27 eV (33%)"}, "reaction_energy_with_the_by_product_in_the_gas_eV": {"r²SCAN+rVV10": -1.23, "rev-vdW-DF2": -1.14, "optB88-vdW": -1.32, "HSE06-D3(BJ)": -1.38, "spread": "0.24 eV (20%)"}, "desorption_barrier_of_the_by_product_eV": {"r²SCAN+rVV10": 0.4, "rev-vdW-DF2": 0.32, "optB88-vdW": 0.45, "HSE06-D3(BJ)": 0.39, "spread": "0.13 eV (32%)"}, "vibrations": "calculated", "log10_prefactor_per_second_at_400_C": 12.6}, "log10_rate_of_the_fastest_reaction_per_site_per_second": {"r²SCAN+rVV10": [4.8, 3.5, 2.7], "rev-vdW-DF2": [4.2, 3.0, 2.3], "optB88-vdW": [5.3, 4.9, 3.9], "HSE06-D3(BJ)": [5.2, 4.3, 3.4], "spread": [1.1, 1.9, 1.6]}, "other_reactions": [{"equation": "SiMe₃(NMe₂) → SiC₅H₁₅N(H)*, with what it took from the face in brackets", "r²SCAN+rVV10": {"reaction_energy_eV": -1.56}, "notes_on_the_results": {"doubts": ["No barrier was found.", "At 400 °C its product mostly falls back."]}}, {"equation": "SiMe₃(NMe₂) → SiMe₃* + NMe₂*", "doubts": ["Some of these results are doubtful; see the notes after them."], "r²SCAN+rVV10": {"top_eV": -0.31, "reaction_energy_eV": -1.31}, "notes_on_the_results": {"doubts": ["At 400 °C its product mostly falls back.", "Its reaction energy is that of a lower form of the product, to which no way was calculated."]}}]}}, "inhibitor_layers": {"Mo(110)": {"form": "a layer of SiC₅H₁₄N from SiMe₃(NMe₂), held by C–Mo and N–Mo bonds (SiMe₃(NMe₂) → SiC₅H₁₄N* + ½ H₂)", "molecules_in_the_cell": 3, "molecules_per_nm2": 2.0, "height_Å": 5.5, "bonds_to_the_face": {"C–Mo": {"for_each_molecule": 2.3, "mean_Å": 2.36}, "N–Mo": {"for_each_molecule": 1.0, "mean_Å": 2.44}}, "share_of_the_face_hidden_from_above": 0.82, "widest_opening_from_above_Å": 1.9, "widest_opening_with_one_missing_Å": 7.2, "energy_of_adding_the_first_eV": {"r²SCAN+rVV10": -1.64, "rev-vdW-DF2": -1.46, "optB88-vdW": -1.42, "spread": "0.22 eV (13%)"}, "loss_by_heat": {"equation": "C₅H₁₄NSi* → CH₂* + C₄H₁₂NSi*", "doubts": ["Only the scission of one of each molecule's Si–C bonds was searched. Its other bonds may part far sooner.", "Some of these results are doubtful; see the notes after them."], "top_eV": {"r²SCAN+rVV10": 0.28, "rev-vdW-DF2": 0.26, "optB88-vdW": 0.36, "spread": "0.10 eV (36%)"}, "reaction_energy_eV": {"r²SCAN+rVV10": -0.34, "rev-vdW-DF2": -0.27, "optB88-vdW": -0.13, "spread": "0.21 eV (62%)"}, "vibrations": "calculated and estimated", "log10_rate_of_crossing_its_top_per_molecule_per_second": {"r²SCAN+rVV10": [10.1, 10.6, 11.0], "rev-vdW-DF2": [10.3, 10.8, 11.1], "optB88-vdW": [9.4, 10.1, 10.5], "spread": [0.9, 0.7, 0.6]}, "notes_on_the_results": {"doubts": ["By r²SCAN+rVV10 at 400 °C its product mostly falls back, so its rate of crossing is an upper limit on its decomposing by this path.", "In C₅H₁₄NSi* → CH₂* + C₄H₁₂NSi* nothing was followed to the gas. Its products lie where the path ended, which may be far above their lowest places. So the molecule may decompose nearly as fast as it crosses that top."]}}, "loss_by_H₂": {"equation": "C₅H₁₄NSi* + H₂ → SiMe₃(NMe₂) + H*", "doubts": ["Some of these results are doubtful; see the notes after them."], "reaction_energy_with_the_by_product_in_the_gas_eV": {"r²SCAN+rVV10": 0.46, "rev-vdW-DF2": 0.46, "optB88-vdW": 0.58, "spread": "0.12 eV (26%)"}, "vibrations": "calculated", "notes_on_the_results": {"doubts": ["Its path passes through a minimum at -1.47 eV in r²SCAN+rVV10, and its rate includes the wait there, with another state's vibrations standing in for that minimum's.", "This is of H₂'s binding. The bound molecule has a bond far longer than in the gas (H–H, by 25%), so it's only loosely called whole.", "The layer is crowded, in that its weakest molecule gains 0.4 eV less than a lone one in r²SCAN+rVV10. Any one molecule's loss can relieve that, so a fast loss may only thin the layer."]}}}, "TiO₂": {"form": "a layer of SiC₃H₉ from SiMe₃(NMe₂), held by Si–O bonds, in place of some of the face's H (SiMe₃(NMe₂) + H* → SiC₃H₉* + C₂H₇N)", "molecules_in_the_cell": 5, "molecules_per_nm2": 3.4, "height_Å": 3.5, "bonds_to_the_face": {"Si–O": {"for_each_molecule": 1.0, "mean_Å": 1.67}}, "share_of_the_face_hidden_from_above": 0.91, "widest_opening_from_above_Å": 1.5, "widest_opening_with_one_missing_Å": 3.0, "face's_protons_left_in_the_cell": {"O–H": 1}, "energy_of_adding_the_first_eV": {"r²SCAN+rVV10": -1.23, "rev-vdW-DF2": -1.14, "optB88-vdW": -1.32, "HSE06-D3(BJ)": -1.38, "ωB97M-V": -1.24, "spread": "0.24 eV (20%)"}, "loss_by_H₂": {"equation": "C₃H₉OSi* + H₂ → C₃H₁₀OSi + H*", "reaction_energy_with_the_by_product_in_the_gas_eV": {"r²SCAN+rVV10": 2.17, "rev-vdW-DF2": 2.12, "optB88-vdW": 2.36, "HSE06-D3(BJ)": 2.15, "ωB97M-V": 2.05, "spread": "0.31 eV (14%)"}, "vibrations": "calculated"}}}, "precursor_on_a_full_layer": {"TiO₂": {"cell": "1.46 nm², with 177 atoms in the slab and its layer, 1×1 k-points and a cutoff of 540 eV", "not_searched": ["The layer leaves no site for exchange of its Cl with the face's O–H.", "The clean face's reaction O–H* + MoO₂Cl₂ → O–MoOCl₂(OH)* wasn't searched here.", "The clean face's reaction MoO₂Cl₂ → MoO₂Cl* + Cl* wasn't searched here."], "whole_molecule": {"held_by": "no bond or hydrogen bond, going by distances", "shortest_distances_Å": {"its O to an inhibitor's H": 2.55}, "height_of_its_Mo_above_the_undisturbed_layer's_highest_heavy_atom_Å": 0.1, "bader_charge_of_the_bound_molecule_e": -0.02, "binding_energy_eV": {"r²SCAN+rVV10": -0.46, "rev-vdW-DF2": -0.41, "optB88-vdW": -0.61, "HSE06-D3(BJ)": -0.62, "ωB97M-V": -0.48, "spread": "0.21 eV (46%)"}, "vibrations": "estimated", "desorption": {"log10_rate_constant_per_second": {"r²SCAN+rVV10": ["at once", "at once", "at once"], "rev-vdW-DF2": ["at once", "at once", "at once"], "optB88-vdW": [11.9, 13.0, "at once"], "HSE06-D3(BJ)": [11.9, 12.9, "at once"], "ωB97M-V": ["at once", "at once", "at once"]}}}, "fastest_reaction_by_r²SCAN+rVV10_at_400_C": {"equation": "O–[C₃H₉Si]* + MoO₂Cl₂ → O–MoOCl₂(O[C₃H₉Si])*, where the inhibitor's group is in square brackets", "doubts": ["Some of these results are doubtful; see the notes after them."], "sort": "an attack across the Si–O bond that anchors the inhibitor", "lengths_at_its_top_Å": {"Si–O, parting": 2.05, "Si–O, forming": 1.86, "Mo–O, forming": 2.1}, "barrier_eV": {"r²SCAN+rVV10": 1.19, "rev-vdW-DF2": 1.31, "optB88-vdW": 1.29, "HSE06-D3(BJ)": 1.34, "ωB97M-V": 1.3, "spread": "0.15 eV (13%)"}, "top_eV": {"r²SCAN+rVV10": 0.72, "rev-vdW-DF2": 0.9, "optB88-vdW": 0.68, "HSE06-D3(BJ)": 0.72, "ωB97M-V": 0.81, "spread": "0.22 eV (31%)"}, "vibrations": "calculated and estimated", "log10_prefactor_per_second_at_400_C": 11.7, "notes_on_the_results": {"doubts": ["By r²SCAN+rVV10 at 400 °C its product mostly falls back, so its rate rests on the assumed further step, and would be higher if that is quicker."]}}, "log10_rate_of_the_fastest_reaction_per_site_per_second": {"r²SCAN+rVV10": [-8.9, -9.6, -10.4], "rev-vdW-DF2": [-10.8, -11.3, -11.8], "optB88-vdW": [-8.7, -9.8, -10.5], "HSE06-D3(BJ)": [-8.8, -9.5, -10.3], "ωB97M-V": [-9.8, -10.4, -11.1], "spread": [2.1, 1.8, 1.5]}}}, "precursor_on_a_layer_with_one_molecule_missing": {"Mo(110)": {"note": "These take the layer as given, though r²SCAN+rVV10 doesn't show it to stay at 250 or 400 or 550 °C.", "cell": "1.54 nm², with 130 atoms in the slab and its layer, 2×2 k-points and a cutoff of 540 eV", "not_searched": ["No further reaction was searched, since in the learned potential the precursor reacts freely with the face itself."], "whole_molecule": {"held_by": "bonding of its Mo to the face's Mo, bonding of its O to the face's Mo and bonding of its Cl to the face's Mo", "shortest_distances_Å": {"its Mo to the face's Mo": 2.47}, "height_of_its_Mo_above_the_undisturbed_layer's_highest_heavy_atom_Å": -2.9, "bader_charge_of_the_bound_molecule_e": -2.63, "binding_energy_eV": {"r²SCAN+rVV10": -5.57, "rev-vdW-DF2": -5.04, "optB88-vdW": -5.07, "spread": "0.53 eV (10%)"}, "vibrations": "estimated", "desorption": {"log10_prefactor_per_second_at_400_C": 18.2, "log10_rate_constant_per_second": {"r²SCAN+rVV10": [-34.4, -22.7, -15.3], "rev-vdW-DF2": [-29.3, -18.7, -12.0], "optB88-vdW": [-29.6, -18.9, -12.2], "spread": [5.1, 4.0, 3.3]}}}, "fastest_reaction_by_r²SCAN+rVV10_at_400_C": {"equation": "MoO₂Cl₂ → MoO₂Cl* + Cl*", "doubts": ["Some of these results are doubtful; see the notes after them."], "sort": "scission of its Mo–Cl bond", "reaction_energy_eV": {"r²SCAN+rVV10": -5.44, "rev-vdW-DF2": -4.91, "optB88-vdW": -4.96, "spread": "0.53 eV (10%)"}, "vibrations": "from the clean face and estimated", "notes_on_the_results": {"doubts": ["No barrier was found on the path to its product. By r²SCAN+rVV10 at 400 °C its product mostly falls back, so its rate rests on the assumed further step, and would be higher if that is quicker, as when its parts move apart on the metal or one of them desorbs.", "That nothing hinders its way from the gas is the learned potential's finding alone."]}}, "log10_rate_of_the_fastest_reaction_per_site_per_second": {"r²SCAN+rVV10": [-1.2, -1.0, -0.8], "rev-vdW-DF2": [-1.2, -0.9, -0.8], "optB88-vdW": [-1.1, -0.8, -0.7], "spread": [0.1, 0.2, 0.1]}}, "TiO₂": {"cell": "1.46 nm², with 165 atoms in the slab and its layer, 1×1 k-points and a cutoff of 540 eV", "not_searched": ["The clean face's reaction O–H* + MoO₂Cl₂ → O–MoOCl₂(OH)* wasn't searched here.", "The clean face's reaction MoO₂Cl₂ → MoO₂Cl* + Cl* wasn't searched here."], "whole_molecule": {"held_by": "bonding of its Mo to the face's O and bonding of its Cl to the face's Ti", "shortest_distances_Å": {"its Cl to the face's Ti": 2.67, "its Mo to the face's O": 2.13}, "height_of_its_Mo_above_the_undisturbed_layer's_highest_heavy_atom_Å": -1.1, "bader_charge_of_the_bound_molecule_e": -0.08, "binding_energy_eV": {"r²SCAN+rVV10": -0.84, "rev-vdW-DF2": -0.65, "optB88-vdW": -0.84, "HSE06-D3(BJ)": -0.96, "ωB97M-V": -0.91, "spread": "0.31 eV (37%)"}, "vibrations": "estimated", "desorption": {"log10_prefactor_per_second_at_400_C": 18.6, "log10_rate_constant_per_second": {"r²SCAN+rVV10": [10.6, 12.4, "at once"], "rev-vdW-DF2": [12.4, "at once", "at once"], "optB88-vdW": [10.6, 12.4, "at once"], "HSE06-D3(BJ)": [9.5, 11.5, 12.8], "ωB97M-V": [10.0, 11.9, 13.1], "spread": [2.9, null, null]}}}, "fastest_reaction_by_r²SCAN+rVV10_at_400_C": {"equation": "O–H* + MoO₂Cl₂ → O–MoO₂Cl* + HCl", "doubts": ["Some of these results are doubtful; see the notes after them."], "sort": "exchange of its Cl with the face's O–H", "lengths_at_its_top_Å": {"O–H, parting": 1.21, "H–Cl, forming": 1.55, "Mo–O, forming": 2.46}, "barrier_eV": {"r²SCAN+rVV10": 0.53, "rev-vdW-DF2": 0.67, "optB88-vdW": 0.66, "HSE06-D3(BJ)": 0.67, "ωB97M-V": 0.78, "spread": "0.25 eV (47%)"}, "top_eV": {"r²SCAN+rVV10": -0.31, "rev-vdW-DF2": 0.02, "optB88-vdW": -0.18, "HSE06-D3(BJ)": -0.29, "ωB97M-V": -0.12, "spread": "0.33 eV (106%)"}, "reaction_energy_with_the_by_product_in_the_gas_eV": {"r²SCAN+rVV10": -0.44, "rev-vdW-DF2": -0.19, "optB88-vdW": -0.34, "HSE06-D3(BJ)": -0.51, "ωB97M-V": -0.41, "spread": "0.32 eV (73%)"}, "desorption_barrier_of_the_by_product_eV": {"r²SCAN+rVV10": 0.21, "rev-vdW-DF2": 0.17, "optB88-vdW": 0.25, "HSE06-D3(BJ)": 0.22, "ωB97M-V": 0.2, "spread": "0.08 eV (38%)"}, "vibrations": "calculated and from the clean face and estimated", "log10_prefactor_per_second_at_400_C": 13.2, "notes_on_the_results": {"doubts": ["Other bonds changed too, or an inhibitor was pushed up, and the energies include that."]}}, "log10_rate_of_the_fastest_reaction_per_site_per_second": {"r²SCAN+rVV10": [1.7, 1.0, 0.5], "rev-vdW-DF2": [-1.5, -1.5, -1.5], "optB88-vdW": [0.4, 0.0, -0.3], "HSE06-D3(BJ)": [1.5, 0.8, 0.4], "ωB97M-V": [-0.1, -0.4, -0.6], "spread": [3.2, 2.5, 2.0]}, "other_reactions": [{"equation": "O–[C₃H₉Si]* + MoO₂Cl₂ → O–MoOCl₂(O[C₃H₉Si])*, where the inhibitor's group is in square brackets", "r²SCAN+rVV10": {"top_eV": 0.71, "reaction_energy_eV": -0.9}, "notes_on_the_results": {"doubts": ["At 400 °C its product mostly falls back."]}}]}}, "comparison": {"about": "These are calculated steps on ideal slabs, and no forecast of whether or where a film grows, even where the methods agree. A rule that we built on such steps called 22 of 50 published cases of selective deposition rightly (44%), where always saying “no selectivity” gets 25. What follows comes from the same states as the rates above. The precursor's uptake is how often an empty site gains it for at least a second. Where the bound molecule stays that long, every collision is assumed to count, less any that a calculated saddle before that state turns back. Otherwise it's the collisions times the chance of its likeliest reaction that leaves its central atom there. It has a range where a product can fall back or carry that atom off, or where the whole molecule, if it ignored its neighbours, would fill most sites but leaves within a second, as the further step that uses that state up takes a second or no time. Where r²SCAN+rVV10 has a by-product leave within that second, its calculated exit is the further step, and gives no range. By our own criterion the inhibitor stays where a lone molecule takes the layer's form within 100 s at 100 Pa, and then can't return to the gas within a second. A form that loses an H to a metal, or an acidic one to a bare metallic nitride's N or a metal's adsorbed O (whose hop to the metal is assumed), stays instead unless it's over 0.2 eV uphill in free energy, with that H adsorbed or gone as H₂ at 0.1 Pa, and always where we lack the H's energy. The layer is then taken to be complete, unless heat removes one of its molecules, or takes one over the top of a scission on a metal (other than a β hydrogen's), within a second, which may only thin it, and the precursor then has no rate. Nor has it where a form that wouldn't last crosses such a top, or loses one of two fragments other than H, sooner than it returns to the gas. Otherwise, where no form stays the surface is taken to be clean, though a few molecules may still break there, and where only another form does, whose layer wasn't calculated, the precursor has no rate. A layer is full by our own cut-off on what a further molecule gains, and a missing molecule's site is as it was before the inhibitor came. Further bonds, cross-links and reactions of a molecule's leftover ligands are left out, and only a few sorts of loss were searched. A form that has given off a by-product is assumed not to return, though on a hydroxylated oxide it might, by taking a neighbouring OH's proton.", "the_inhibitor's_fate": {"Mo(110)": {"note": "These leave out a possible way of decomposing, which wasn't searched.", "r²SCAN+rVV10": ["thins or decomposes", "thins or decomposes", "thins or decomposes"], "rev-vdW-DF2": ["thins or decomposes", "thins or decomposes", "thins or decomposes"], "optB88-vdW": ["thins or decomposes", "thins or decomposes", "thins or decomposes"]}, "TiO₂": {"note": "These leave out its decomposition, which has no calculated rate.", "r²SCAN+rVV10": ["stays", "stays", "stays"], "rev-vdW-DF2": ["stays", "stays", "stays"], "optB88-vdW": ["stays", "stays", "stays"], "HSE06-D3(BJ)": ["stays", "stays", "stays"]}}, "log10_of_the_precursor's_uptake_on_Mo(110)_over_that_on_TiO₂": {"without the inhibitor": {"r²SCAN+rVV10": [0.0, 0.0, 0.1], "rev-vdW-DF2": [0.0, 0.4, 1.1], "optB88-vdW": [0.0, 0.0, 0.3], "spread": [0.0, 0.4, 1.0]}}, "at_400_C": {"without the inhibitor": "By r²SCAN+rVV10, on Mo(110) the precursor binds by 5.1 eV and stays, and is assumed to be taken up at every collision, which is an upper limit, as any barrier on its way in is left out. On Mo(110) its bound state already has a bond far longer than in the gas, and so is partly reacted. On TiO₂ the precursor is taken up by reacting (O–H* + MoO₂Cl₂ → O–MoO₂Cl* + HCl), at about 10^4 s⁻¹. On TiO₂ part of that reaction's way has no calculated top, so the rate may be too high. Its calculated uptake is within tenfold on the two by all 3 methods. It's over 1 s⁻¹ on both by all 3 methods."}}, "run_times": {"about": "Measured hours of all the calculations that this pair draws on, most of which other records share. A card is a GPU.", "programs": ["dft", "dft", "PET-MAD-S 1.6.0", "simple-dftd3 1.7"], "r²SCAN+rVV10": {"core_hours": 1538.66}, "rev-vdW-DF2": {"core_hours": 127.27}, "optB88-vdW": {"core_hours": 122.21}, "HSE06-D3(BJ)": {"core_hours": 11.3, "card_hours": 0.29}, "ωB97M-V": {"core_hours": 45.06, "card_hours": 0.57}, "searches, and other runs": {"core_hours": 602.34, "card_hours": 0.27}}}